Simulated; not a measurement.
{"formula": "Ti3Rh2Ir", "space_group": "P4/mmm", "property": "magnetic ground state among collinear orders", "method": {"name": "r²SCAN", "program": "dft", "known_error": "On metals with no moment on V to Ni or in an f shell in our tests, it told rightly whether a magnet has a net moment or is an antiferromagnet in 4 of 7, gave moments to 7 of 18 that have no magnetic order, and made weak magnets' moments several times too large. Its competing phases and elements may have used any of our builds. Put on one zero, their energies agreed within 0.13 meV per atom in nine of ten, but about one magnetic run in fifty ended in another state."}, "notes": ["The moments are spins alone, and a site's is that within a sphere whose radius is about 0.4 of its atom's shortest bond.", "A label such as Ti1 counts that element's sites, in the structure's order.", "The values with spin–orbit coupling rest on a further run, with no atom moved and the spins started along c. All the others leave it out."], "caution": "Some of these results are doubtful; see the notes after them.", "values": {"magnetic_order": "antiferromagnetic", "kind_of_order_is_decided_in_this_method": false, "net_moment_μB_per_formula_unit": 0.0, "site_moments_μB": {"Ti1": [0.45, -0.45], "Ti2": [0.06, -0.06]}, "with_spin_orbit": {"sizes_of_spin_moments_μB": {"Ti": {"from": 0.0, "to": 0.42}}}, "without_it_on_the_same_k_points": {"sizes_of_spin_moments_μB": {"Ti": {"from": 0.0, "to": 0.42}}}, "list_of_orders": [{"order": "the ground state's order (spins opposed in all of the Ti1–Ti1 pairs at 10.27 Å)", "energy_meV_per_magnetic_atom": -10.1}, {"order": "parallel spins (0.3 μB on Ti)", "energy_meV_per_magnetic_atom": -9.1}, {"order": "no moments", "energy_meV_per_magnetic_atom": 0}]}, "structure": {"cell": {"a": 2.939, "c": 10.27}, "sites": [["Ti", "1a", 0, 0, 0], ["Ti", "2g", 0, 0, 0.3331], ["Rh", "2h", 0.5, 0.5, 0.1734], ["Ir", "1d", 0.5, 0.5, 0.5]], "relaxed_in": "r²SCAN", "starting_structure": "a calculated one from the Alexandria database"}, "ground_state": {"method": "r²SCAN", "program": "dft", "energy_above_hull_meV_per_atom": 24}, "notes_on_the_results": {"notes": ["By their coarse meshes of k-points, the list's energies can be several meV off.", "The magnetic order is undecided, since the lowest states are too close to rank with confidence. One of them has a net moment of 0.4 μB per formula unit, and the values are for another. Spins are parallel out to 9.29 Å, and opposed in all of the Ti1–Ti1 pairs at 10.27 Å and in none at 10.60 Å. The spins form alternating (001) layers, 10.3 Å apart. DFT often gives a metal weak moments that the real one lacks, so this one's may not be real.", "This is the lowest state found from 13 collinear starts. The list's distances and energies, per magnetic atom, are from rougher runs with fewer k-points, on the structure relaxed from parallel spins. With the two compared states relaxed and with the full k-points, this state lies 1.9 meV per magnetic atom below parallel spins. The atoms that count as magnetic here are 1/3 of the Ti."]}}